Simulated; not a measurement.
{"reaction": "Ti(OMe)3(OEt) → TiH(OMe)3 + MeCHO", "what": "β-Hydride elimination from OEt in ethoxotrimethoxotitanium, in the gas", "ligands": {"OMe": "methoxo", "OEt": "ethoxo"}, "about": "Each species is calculated as one uncharged molecule in vacuum, in its lowest form found, whatever its form in a real solid, liquid or vapour. Molecules are chosen to fill series, and some have never been made.", "series": ["β-Hydride elimination from OEt in M(OMe)3(OEt), in the gas", "β-Hydride elimination from X in Ti(OMe)3X, in the gas", "β-Hydride elimination from OEt in Ti(OEt)Z3, in the gas"], "method": {"program": "The DFT code, in Gaussian basis sets, with all electrons and scalar relativity (X2C).", "structures": "Shapes, conformers and spins were searched with the learned potential OrbMol-v2. The lowest few of each spin were then relaxed in PBE0-D3(BJ), which also gave the harmonic vibrations. That used x2c-TZVPPall on C and H, and the energies' basis on other atoms.", "energies": "Single points on those structures, each with a search for lower electronic states, in x2c-TZVPPall (quadruple zeta from K on) with added diffuse functions, and with no counterpoise correction. Open shells are unrestricted, and so is a singlet where that lowers it. Each species has the spin that is lowest in ωB97M-V, which is the main method. ωB97M(2) is a double hybrid.", "CCSD(T)": "On restricted Hartree–Fock orbitals, in x2c-TZVPPall, plus MP2's change on going to x2c-QZVPPall with added diffuse functions. Hf to Hg instead have cc-pwCVTZ-PP and cc-pwCVQZ-PP, with core potentials. The valence is correlated, with any shells just under it, and the rest is frozen. It isn't extrapolated to a complete basis.", "thermal_terms": "An ideal gas at 1 bar, of rigid rotors with PBE0-D3(BJ)'s unscaled harmonic vibrations. The entropy of modes under about 100 cm⁻¹ is damped by Grimme's formula. Only one conformer counts, so entropies and free energies of floppy molecules are rough. All the methods share these terms, and the spin–orbit shift.", "charges_and_bond_orders": "Intrinsic charges and spin populations come from the DFT code's own form of intrinsic atomic orbitals, and bond orders are Wiberg–Mayer indices in similar orbitals.", "spin_orbit_coupling": "Only degenerate radicals' first-order lowering is counted, from their PBE0 orbitals, or for a free atom from the DFT code's built-in PBE atom."}, "check_against_measurements": "This kind of step is unchecked, as the check had no such case. On 16 measured enthalpies of reductive elimination (of H2, CH4, SiH4 or a halogen, mostly from groups 13 and 14), ωB97M-V is off by a mean of 11 kJ/mol (3.7%), and passes the marks that were set beforehand.", "check_of_the_search": "Of 139 random reactions that were searched again, with 2.5 times the effort and other random starts, 0 of 263 species and 2 of 32 saddles came out over 4 kJ/mol lower. The largest fall in a barrier was 41 kJ/mol (13%). The reaction enthalpies moved by a mean of 0.1 kJ/mol (0.04%). That leaves out 1 whose repeat hadn't ended.", "products_less_reactants": {"enthalpy_at_298_K_kJ_per_mol": {"ωB97M-V": 202.8, "PBE0-D3(BJ)": 216.3, "r²SCAN-D4": 220.5, "ωB97M(2)": 209.6, "CCSD(T)": 212.0}, "agreement": "The 5 values agree on its sign. They span 18 kJ/mol, or 9% of ωB97M-V's.", "its_parts_kJ_per_mol": {"ωB97M-V electronic energy": 222.7, "spin–orbit shift": 0.0, "PBE0-D3(BJ) zero-point energy": -20.7, "heating to 298 K": 0.9}, "PBE0-D3(BJ)_entropy_at_298_K_J_per_mol_K": 165, "ωB97M-V_Gibbs_energy_at_1_bar_kJ_per_mol": {"298 K": 154, "500 K": 117, "700 K": 81}, "D3(BJ)_dispersion's_part_of_PBE0's_value_kJ_per_mol": 12.4}, "barrier": {"path": "One step, in the reactant's spin, in which a hydrogen moves from the ligand's β carbon to the centre, through a four-membered ring. No other mechanism was searched, and one may be faster.", "search": "It's the lowest found in 40 tries with the learned potential OrbMol-v2, refined in PBE0-D3(BJ). It was followed downhill to both sides in PBE0-D3(BJ) too.", "check_against_measurements": "This reaction counts as unchecked, as the check had too few cases like it. A check on 9 measured activation energies (of β-hydride elimination from alkyls of B, Al and Ga, and of the decay of SiH4, Si2H6 and GeH4) missed its marks, as only 5 gave a saddle in PBE0. With ωB97M-V added for such saddles, 9 of the same cases give one, and ωB97M-V is off by a mean of 10 kJ/mol (6.3%), and most on Si2H6, whose saddle lies under its products. Its changes between like molecules are 83% off, and too few are clear for a verdict.", "notes": ["In enthalpy the saddle lies below the separate products, so parting those takes more than this barrier."], "from_the_separate_reactants_to_the_saddle_without_tunnelling": {"enthalpy_at_298_K_kJ_per_mol": {"ωB97M-V": 198.2, "PBE0-D3(BJ)": 208.7, "r²SCAN-D4": 203.3, "ωB97M(2)": 203.2, "CCSD(T)": 204.4}, "agreement": "The 5 values agree on its sign. They span 11 kJ/mol, or 5% of ωB97M-V's.", "its_parts_kJ_per_mol": {"ωB97M-V electronic energy": 215.1, "spin–orbit shift": 0.0, "PBE0-D3(BJ) zero-point energy": -14.9, "heating to 298 K": -2.0}, "PBE0-D3(BJ)_entropy_at_298_K_J_per_mol_K": -18, "ωB97M-V_Gibbs_energy_at_1_bar_kJ_per_mol": {"298 K": 203, "500 K": 203, "700 K": 202}, "D3(BJ)_dispersion's_part_of_PBE0's_value_kJ_per_mol": -3.2}, "saddle_in_PBE0-D3(BJ)": {"imaginary_wavenumber_cm⁻¹": 117, "breaking": [{"bond": "C–H", "length_Å": 2.133, "order": 0.1}, {"bond": "Ti–O", "length_Å": 2.533, "order": 0.13}], "forming": [{"bond": "Ti–H", "length_Å": 1.74, "order": 0.67}], "moving_hydrogen's_intrinsic_charge_e": -0.33, "centre's_intrinsic_charge_e": 1.39, "atoms_Å": "Ti 0.000 0.000 0.000; C 2.956 -0.102 0.096; O 1.710 0.479 -0.138; H 2.884 -1.194 0.146; H 3.371 0.264 1.041; H 3.645 0.168 -0.710; C -2.016 1.343 -1.867; O -0.874 1.083 -1.119; H -2.880 0.808 -1.462; H -1.867 1.038 -2.908; H -2.226 2.417 -1.856; C -0.601 -2.988 -0.329; O 0.047 -1.778 -0.103; H -0.201 -3.753 0.344; H -1.676 -2.888 -0.155; H -0.438 -3.320 -1.359; C -2.766 1.250 2.186; C -2.258 -0.087 1.766; O -2.391 -0.537 0.639; H -3.744 1.095 2.656; H -2.884 1.908 1.328; H -2.106 1.698 2.929; H -1.880 -0.734 2.577; H -0.210 0.499 1.653"}}, "rates": {"method": "Transition-state theory for this one path, with no tunnelling or recrossing. It's capped where the step or its reverse would outrun the collisions of hard spheres 5 Å across. It's the forward rate alone, in the high-pressure limit, so a small molecule at a reactor's pressure can be far slower, and a surface far faster. The rates aren't checked against measurements, and an error of 10 kJ/mol changes one 8-fold at 300 °C. The methods share their entropies, whose error can be tenfold too, and isn't in the spread.", "200 °C": {"log10_of_the_rate_per_s": {"ωB97M-V": -9.4, "PBE0-D3(BJ)": -10.6, "r²SCAN-D4": -10.0, "ωB97M(2)": -10.0, "CCSD(T)": -10.1}, "spread_across_methods_in_powers_of_ten": 1.2, "in_ωB97M-V": {"set_by": "the saddle", "ΔH_kJ_per_mol": 198, "log10_of_the_prefactor_of_exp(−ΔH/RT)_per_s": 12.4}}, "300 °C": {"log10_of_the_rate_per_s": {"ωB97M-V": -5.4, "PBE0-D3(BJ)": -6.4, "r²SCAN-D4": -5.9, "ωB97M(2)": -5.9, "CCSD(T)": -6.0}, "spread_across_methods_in_powers_of_ten": 1.0, "in_ωB97M-V": {"set_by": "the saddle", "ΔH_kJ_per_mol": 198, "log10_of_the_prefactor_of_exp(−ΔH/RT)_per_s": 12.7}}, "400 °C": {"log10_of_the_rate_per_s": {"ωB97M-V": -2.5, "PBE0-D3(BJ)": -3.3, "r²SCAN-D4": -2.9, "ωB97M(2)": -2.9, "CCSD(T)": -3.0}, "spread_across_methods_in_powers_of_ten": 0.8, "in_ωB97M-V": {"set_by": "the saddle", "ΔH_kJ_per_mol": 198, "log10_of_the_prefactor_of_exp(−ΔH/RT)_per_s": 12.9}}}, "species": [{"species": "Ti(OMe)3(OEt)", "name": "ethoxotrimethoxotitanium", "formula": "C5H14O4Ti", "spin": "singlet", "starts_relaxed": {"by the learned potential": 48, "by DFT, until clearly higher": 3}, "in_PBE0-D3(BJ)": {"bonds_to_the_centre": [{"ligand": "OMe", "count": 3, "distances_Å": {"Ti–O": 1.793}, "bond_order": 0.97, "relaxed_force_constant_N_per_m": 337, "ligand's_intrinsic_charge_e": -0.37}, {"ligand": "OEt", "count": 1, "distances_Å": {"Ti–O": 1.785}, "bond_order": 0.99, "relaxed_force_constant_N_per_m": 370, "ligand's_intrinsic_charge_e": -0.36}], "angles_degrees": {"O–Ti–O": [107, 109, 110, 111]}, "centre's_charge_e": {"intrinsic": 1.5, "Bader": 2.32}, "dipole_moment_D": 1.9, "highest_filled_level_eV": -7.52, "orbital_gap_eV": 6.87, "zero_point_energy_kJ_per_mol": 512.0, "entropy_at_298_K_J_per_mol_K": 551, "strongest_harmonic_infrared_bands_[cm⁻¹,km/mol]": [[621, 185], [650, 388], [1166, 615], [1189, 1116], [3002, 301]], "atoms_Å": "Ti 0.000 0.000 0.000; C 2.627 0.715 1.318; O 1.419 0.883 0.649; H 3.015 -0.302 1.195; H 2.503 0.911 2.389; H 3.370 1.417 0.927; C -1.633 0.843 -2.396; O -0.587 0.840 -1.478; H -2.606 0.825 -1.892; H -1.574 -0.024 -3.063; H -1.583 1.748 -3.009; C 0.155 -3.037 -0.126; O 0.448 -1.697 -0.353; H 1.032 -3.552 0.279; H -0.671 -3.147 0.586; H -0.127 -3.528 -1.062; C -0.756 0.732 3.424; C -1.832 0.290 2.458; O -1.308 -0.060 1.212; H -1.195 1.003 4.387; H -0.219 1.597 3.032; H -0.035 -0.071 3.590; H -2.567 1.091 2.318; H -2.372 -0.575 2.861"}}, {"species": "TiH(OMe)3", "name": "hydridotrimethoxotitanium", "formula": "C3H10O3Ti", "spin": "singlet", "starts_relaxed": {"by the learned potential": 32, "by DFT, until clearly higher": 1}, "in_PBE0-D3(BJ)": {"bonds_to_the_centre": [{"ligand": "H", "count": 1, "distances_Å": {"Ti–H": 1.7}, "bond_order": 0.84, "relaxed_force_constant_N_per_m": 171, "ligand's_intrinsic_charge_e": -0.31}, {"ligand": "OMe", "count": 3, "distances_Å": {"Ti–O": 1.771}, "bond_order": 1.03, "relaxed_force_constant_N_per_m": 388, "ligand's_intrinsic_charge_e": -0.34}], "angles_degrees": {"H–Ti–O": [105], "O–Ti–O": [114]}, "centre's_charge_e": {"intrinsic": 1.35, "Bader": 2.19}, "dipole_moment_D": 2.7, "highest_filled_level_eV": -7.74, "orbital_gap_eV": 7.01, "zero_point_energy_kJ_per_mol": 345.5, "entropy_at_298_K_J_per_mol_K": 454, "strongest_harmonic_infrared_bands_[cm⁻¹,km/mol]": [[696, 357], [1208, 1349], [1744, 318], [3015, 270], [3088, 175]], "atoms_Å": "Ti 0.000 0.000 0.000; H -0.875 -1.439 -0.230; C 0.208 0.537 3.047; O -0.182 0.360 1.725; H 0.088 1.584 3.340; H 1.255 0.252 3.191; H -0.414 -0.078 3.703; C -1.522 2.304 -1.411; O -0.788 1.175 -1.065; H -0.889 3.020 -1.943; H -2.351 2.022 -2.066; H -1.933 2.793 -0.522; C 2.817 -0.372 -1.242; O 1.656 -0.406 -0.479; H 2.678 0.231 -2.144; H 3.640 0.053 -0.660; H 3.095 -1.387 -1.541"}}, {"species": "MeCHO", "name": "acetaldehyde", "formula": "C2H4O", "smiles": "CC=O", "spin": "singlet"}], "run_times": ["search over shapes, conformers and spins, with the learned potential OrbMol-v2, 3 runs (7 to 24 atoms): 18 to 269 s each on 4 vCPUs (AMD EPYC).", "PBE0-D3(BJ) relaxations and vibrations, in the DFT code, 2 runs (17 to 24 atoms): 99 to 540 s each on 8 vCPUs (AMD EPYC).", "single points in four functionals, with PBE0's charges and bond orders, in the DFT code, 3 runs (17 to 24 atoms): 61 to 234 s each on 8 vCPUs (AMD EPYC).", "PBE0-D3(BJ) relaxations and vibrations, in the DFT code (7 atoms): 23 s on 4 vCPUs (AMD EPYC).", "single points in four functionals, with PBE0's charges and bond orders, in the DFT code (7 atoms): 18 s on 4 vCPUs (AMD EPYC).", "CCSD(T) in a triple-zeta basis, and MP2 in a quadruple-zeta one, in the DFT code (24 atoms): 30 s on one H100.", "CCSD(T) in a triple-zeta basis, and MP2 in a quadruple-zeta one, in the DFT code (17 atoms): 211 s on 16 vCPUs (AMD EPYC).", "CCSD(T) in a triple-zeta basis, and MP2 in a quadruple-zeta one, in the DFT code (7 atoms): 10 s on 4 vCPUs (AMD EPYC).", "search for the saddle point, with the learned potential OrbMol-v2 (24 atoms): 615 s on 4 vCPUs (AMD EPYC).", "PBE0-D3(BJ) saddle search and vibrations, in the DFT code (24 atoms): 1,023 s on 8 vCPUs (AMD EPYC).", "CCSD(T) in a triple-zeta basis, and MP2 in a quadruple-zeta one, in the DFT code (24 atoms): 32 s on one H200."]}